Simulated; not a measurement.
{"formula": "KSr2IrH8", "space_group": "P-3m1", "property": "Bader charges", "method": {"name": "r²SCAN, with Bader's analysis of the density", "program": "our DFT code", "known_error": "In our tests on over 100 crystals, our DFT code's and VASP's mean charges of an element differed by 0.01 e in the median, and by about 0.3 e at most, in perchlorates, where our DFT code's match a calculation with all the electrons."}, "notes": ["Sites are numbered by element in the order of the structure's list, and are given only where an element's atoms differ by 0.05 e or more.", "A Bader charge is not an oxidation state: in a salt it's usually smaller, and in an alloy it also counts how the atoms share the space.", "Our own script averages the atoms' charges, and gives any maximum of the density on a bond between two like atoms of a non-metal or metalloid to those atoms.", "The values leave out spin–orbit coupling.", "The remaining notes are on the crystal's structure and ground state.", "The gap in r²SCAN is typically 20 to 30% too narrow, by our tests."], "structure": {"cell": {"a": 5.097, "c": 7.1}, "sites": [["K", "1a", 0, 0, 0], ["Sr", "2d", "1/3", "2/3", 0.2959], ["Ir", "1b", 0, 0, 0.5], ["H", "2d", "1/3", "2/3", 0.9538], ["H", "6i", 0.1551, 0.8449, 0.6338]], "relaxed_in": "r²SCAN", "starting_structure": "a calculated one from the Alexandria database"}, "values": {"mean_charges_e": {"K": 0.78, "Sr": 1.55, "Ir": -0.04, "H": -0.48}, "charges_of_unlike_sites_e": {"H1": -0.75, "H2": -0.39}, "mean_basin_volumes_Å3": {"K": 20.2, "Sr": 19.4, "Ir": 19.4, "H": 10.2}}, "ground_state": {"method": "r²SCAN", "program": "our DFT code", "energy_above_hull_meV_per_atom": 79, "magnetic_order": "none"}, "run_times": {"this_property": ["Our DFT code, r²SCAN single point with Bader charges (12 atoms, 288 k-points): 15 s on 4 vCPUs (Intel Xeon)."]}}